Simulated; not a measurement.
{"formula": "La2Ni2In", "space_group": "P4/mbm", "property": "orbital make-up of the electronic states", "method": {"name": "r²SCAN, with Löwdin's projections of the states", "program": "our DFT code", "known_error": "In our tests on 61 crystals, our DFT code and VASP agreed within 0.05 eV on a centre and 1 point on a share nine times in ten, but another choice of orbitals often changes a share by 10 to 60% of itself, and typically moves a centre by 0.1 eV, or by 0.3 for an early metal's d and 0.7 for a metal's p."}, "notes": ["Our DFT code projects the states on free atoms' orbitals, made orthogonal by Löwdin's method, and our own script averages over energy, so counts and shares are approximate.", "A shell's centre is the mean energy of the middle 80% of its filled states, over all its element's atoms, and its marks are the means around their 10% and 90% points. Its count includes its share of the bonds, so a formally empty shell has one too.", "Energies are from the Fermi level, and states are counted down to −12 eV, or −17 for La 5d, In 5s and In 5p. A shell may have gaps between its marks, so its centre is a mean and needn't be a level. Weight in a distant band can pull a mark far out, and the centre too.", "Densities of states are of both spins, and are converged to about 5%, except beside narrow peaks and in dips. Those at the Fermi level are averaged over about 0.1 eV, so beside a steep edge they take in its tail.", "The rest of the states lies in shells that aren't named, such as most elements' outer s, or in no orbital, as between the atoms. Most metals' empty p shells aren't projected on, so their neighbours' counts and shares take in part of that weight.", "The d shell of La is wide enough to take in part of the neighbours' states, so its weight in the filled states and at the Fermi level can be too high.", "The f shell of La is empty in the free atom, so its count is mixed in from other states, and its weight in the filled states and at the Fermi level depends much on the projection.", "These states are calculated without spin–orbit coupling, which would split In 5p.", "The remaining notes are on the crystal's structure and ground state.", "A real form can lie above another if it is made at high pressure or temperature. DFT can also misrank two forms, as r²SCAN puts rutile above anatase, and hcp Co above bcc."], "values": {"filled_shells": {"La 5d": {"electrons_per_atom": 2.3, "centre_eV": -2.11, "lower_mark_eV": -4.6, "upper_mark_eV": -0.4}, "La 4f": {"electrons_per_atom": 0.2, "centre_eV": -1.37, "lower_mark_eV": -2.6, "upper_mark_eV": -0.2}, "Ni 3d": {"electrons_per_atom": 8.9, "centre_eV": -1.66, "lower_mark_eV": -2.4, "upper_mark_eV": -0.9}, "In 5s": {"electrons_per_atom": 1.2, "centre_eV": -5.58, "lower_mark_eV": -6.3, "upper_mark_eV": -2.9}, "In 5p": {"electrons_per_atom": 2.1, "centre_eV": -1.89, "lower_mark_eV": -4.7, "upper_mark_eV": -0.3}}, "states_at_the_fermi_level_per_eV_per_atom": 0.69, "mean_states_per_eV_per_atom_in_ranges_from_the_fermi_level": {"−1.5 to 0 eV": 1.31, "−0.3 to 0 eV": 0.74, "0 to 0.3 eV": 0.65, "0 to 1.5 eV": 0.74}, "shares_at_the_fermi_level_percent": {"La 5d": 38, "Ni 3d": 23, "In 5p": 19, "La 4f": 6, "In 5s": 1, "the rest": 13}, "states_at_the_fermi_level_per_eV_per_atom_of_its_element": {"La 5d": 0.65, "La 4f": 0.098, "Ni 3d": 0.4, "In 5s": 0.045, "In 5p": 0.65}}, "structure": {"cell": {"a": 7.615, "c": 3.889}, "sites": [["La", "4g", 0.1779, 0.6779, 0], ["Ni", "4h", 0.3834, 0.8834, 0.5], ["In", "2b", 0, 0, 0.5]], "relaxed_in": "r²SCAN", "starting_structure": "a calculated one from the Materials Project"}, "ground_state": {"method": "r²SCAN", "program": "our DFT code", "energy_above_hull_meV_per_atom": 16, "magnetic_order": "none"}, "notes_on_the_results": {"notes": ["Within 1.5 eV of the Fermi level the density of states, per eV and atom and averaged over about 0.1 eV, is highest (3.27) at −1.25 eV. It stays above half of that from −1.43 to −1.07 eV. Within 1.5 eV of the Fermi level it is lowest (0.56) at +0.75 eV.", "The remaining notes are on the crystal's structure and ground state.", "The crystal's relaxation began in space group Pbam with 10 atoms in the primitive cell, and ended within 0.03 Å of the higher symmetry of space group P4/mbm.", "The crystal lies 16 meV per atom above another structure of this formula, one built by analogy with a form of Sm₂Ni₂In, in space group Cmmm."]}, "run_times": {"this_property": ["Our DFT code, r²SCAN single point with density of states (10 atoms, 225 k-points, 1,377-point k-mesh for the density of states): 28 s on 16 vCPUs (AMD EPYC)."]}}